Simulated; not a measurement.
{"formula": "Ba3Mn2HfO9", "space_group": "P6_3/mmc", "property": "magnetic ground state among collinear orders", "method": {"name": "r²SCAN+U (U = 1.7 eV on Mn)", "program": "dft", "known_error": "On oxides and halides with a U in our tests, it told rightly whether a magnet has a net moment or is an antiferromagnet in 158 of 184, missed measured ordered moments by 0.3 μB on average, and gave an order to 10 of 11 that really have none. Its competing phases and elements may have used any of our builds. Put on one zero, their energies agreed within 0.13 meV per atom in nine of ten, but about one magnetic run in fifty ended in another state."}, "notes": ["The moments are spins alone, and a site's is that within a sphere whose radius is about 0.4 of its atom's shortest bond.", "The values with spin–orbit coupling rest on a further run, with no atom moved and the spins started along c. All the others leave it out.", "In our tests on oxides, the gap in r²SCAN with a U missed measured ones by 0.5 eV on average, and was about as often too wide as too narrow."], "caution": "Some of these results are doubtful; see the notes after them.", "structure": {"cell": {"a": 5.73, "c": 14.01}, "sites": [["Ba", "2b", 0, 0, 0.25], ["Ba", "4f", "1/3", "2/3", 0.0947], ["Mn", "4f", "1/3", "2/3", 0.6588], ["Hf", "2a", 0, 0, 0], ["O", "6h", 0.522, 0.044, 0.25], ["O", "12k", 0.172, 0.344, 0.5845]], "relaxed_in": "r²SCAN+U (U = 1.7 eV on Mn)", "starting_structure": "a guess, made by putting other elements into another crystal's structure, and relaxing or resizing it with learned potentials"}, "values": {"magnetic_order": "antiferromagnetic", "kind_of_order_is_decided_in_this_method": true, "net_moment_μB_per_formula_unit": 0.0, "site_moments_μB": {"Mn": [2.59, -2.59]}, "with_spin_orbit": {"sizes_of_spin_moments_μB": {"Mn": 2.59}}, "without_it_on_the_same_k_points": {"sizes_of_spin_moments_μB": {"Mn": 2.59}}, "list_of_orders": [{"order": "the ground state's order (spins opposed in all of the Mn–Mn pairs at 2.57 Å and all at 5.54 Å)", "energy_meV_per_magnetic_atom": -12.0}, {"order": "spins opposed in all of the Mn–Mn pairs at 2.57 Å and 2/3 at 5.54 Å", "energy_meV_per_magnetic_atom": -10.9}, {"order": "spins opposed in all of the Mn–Mn pairs at 2.57 Å and 1/3 at 5.54 Å", "energy_meV_per_magnetic_atom": -9.1}, {"order": "spins opposed in none of the Mn–Mn pairs at 2.57 Å and all at 5.54 Å", "energy_meV_per_magnetic_atom": -8.8}, {"order": "parallel spins", "energy_meV_per_magnetic_atom": 0}]}, "ground_state": {"method": "r²SCAN+U", "program": "dft", "energy_above_hull_meV_per_atom": 3}, "notes_on_the_results": {"notes": ["By their coarse meshes of k-points, the list's energies can be several meV off.", "Spins are opposed in all of the Mn–Mn pairs at 2.56 Å. The spins form alternating (001) layers, 2.6 to 4.4 Å apart.", "This is the lowest state found from ten collinear starts. The list's distances and energies, per Mn, are from rougher runs with fewer k-points, on the structure relaxed from parallel spins. With the two compared states relaxed and with the full k-points, this state lies 12.4 meV per Mn below parallel spins. The list leaves out further states, from −8.3 up."]}}